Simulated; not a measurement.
{"formula": "Au3F8", "space_group": "P2_1/c", "property": "surface energy and band edges", "of": {"face": "(1 0 -1)", "termination": "F, with AuF2 at 0.28 Å beneath it as cut"}, "method": {"name": "r²SCAN+rVV10 on a slab, with HSE06 for the band edges that are marked so", "program": "dft", "known_error": "Magnets with a gap are untested, and on ten faces of other crystals ionisation energies were on average 0.8 eV too low in r²SCAN and 0.4 eV off in HSE06, and up to 1.7 and 1.1 too low."}, "notes": ["The slab was started in the crystal's magnetic order, and no other was tried at the face.", "The band edges are the crystal's own, and leave out the face's states in the gap.", "Layers, chains or molecules can stay where the learned potential left them, with forces under the limit, so the outer atoms' moves are unsure.", "The moments are sizes, for each element's outermost atoms, however deep those lie. Each is within a sphere whose radius is about 0.4 of its atom's shortest bond, so a change in that bond at the face changes the value by that alone.", "The cut parts a slightly buckled plane of atoms, and a face that ends in the whole plane can have very different values.", "The cut breaks 3.3 Au–F (2.11 Å) bonds per nm², besides 3.3 Au–F (2.62 Å) contacts, for the two new faces together.", "The slab's atoms weren't shaken in DFT, so any distortion that orders the orbitals at the face may have been missed. In our tests with a U on six faces whose ions have a choice of orbitals, shaking lowered two surface energies, by 12 and 23%.", "The slab is bare and stoichiometric. A learned potential (PET-OMat) chose its cut and starting positions, from which r²SCAN+rVV10 relaxed it, with its middle held. A reconstruction may have been missed.", "The values leave out spin–orbit coupling.", "The remaining notes are on the crystal's structure and ground state.", "Without a U, the gap in r²SCAN+rVV10 of a compound with moments on an open d shell can be several times too narrow.", "r²SCAN+rVV10 can choose the wrong magnetic order, or give one to a crystal that really has none."], "caution": "Some of these results are doubtful; see the notes after them.", "values": {"surface_energy_J_per_m2": 0.51, "ionisation_energy_eV": 7.56, "electron_affinity_eV": 6.41, "ionisation_energy_hse06_eV": 8.44, "electron_affinity_hse06_eV": 5.74, "gap_at_face_eV": 0.54, "empty_surface_states_below_conduction_bottom_eV": 0.62, "tensile_surface_stress_averaged_over_directions_N_per_m": 0.4, "outer_atoms_move_out_from_slab_middle_A": {"F": -0.05}, "moment_within_spheres_of_topmost_atoms_μB": {"Au": 0.0}, "their_moment_within_spheres_in_the_crystal_μB": {"Au": 0.01}}, "structure": {"cell": {"a": 5.117, "b": 10.645, "c": 7.63, "beta": 132.19}, "sites": [["Au", "2a", 0, 0, 0], ["Au", "4e", 0.1346, 0.1805, 0.4523], ["F", "4e", 0.0545, 0.6553, 0.7052], ["F", "4e", 0.1832, 0.5976, 0.3599], ["F", "4e", 0.3384, 0.0223, 0.6067], ["F", "4e", 0.4178, 0.2306, 0.2468]], "relaxed_in": "r²SCAN+rVV10", "starting_structure": "a measured one from the Crystallography Open Database", "slab": {"atoms": 88, "thickness_A": 20.5, "surface_cell": {"a": 5.65, "b": 10.64, "gamma": 90.0}}}, "ground_state": {"method": "r²SCAN+rVV10", "program": "dft", "energy_above_hull_meV_per_atom": 0, "magnetic_order": "ferromagnetic", "kind_of_order_is_decided_in_this_method": false}, "notes_on_the_results": {"notes": ["Relaxing moves F atoms by up to 1.1 Å, so the values are of a face that has rearranged, and may no longer end as it was cut.", "Another cut of this face gives 0.35 J/m².", "The remaining notes are on the crystal's structure and ground state.", "The magnetic order is undecided, since the lowest states are too close to rank with confidence.", "The gap depends on the order: in r²SCAN+rVV10 and on the same k-points, another state, with opposed spins and no net moment, has a gap that is 0.07 eV wider."]}, "run_times": {"this_property": ["The learned potential PET-OMat, first guess at the structure, which DFT may not use (22 atoms): 12 s on 4 vCPUs (AMD EPYC).", "The learned potential PET-OMat, screening and relaxations of candidate slabs, 4 runs: from 2.9 min (at most 96 atoms, 1 face) to 9.2 min (at most 96 atoms, 13 faces) on 16 vCPUs (AMD EPYC), summing to 24 min.", "r²SCAN+rVV10 relaxation in a fixed cell, 9 runs (spin-polarised, cell with vacuum): from 89 s (44 atoms, 12 k-points, 10 steps) to 5.2 min (88 atoms, 12 k-points, 9 steps) on 16 vCPUs (AMD EPYC), summing to 23 min.", "r²SCAN+rVV10 single point, 18 runs (spin-polarised): from 9 s (22 atoms, 48 k-points) to 1.9 min (88 atoms, 8 k-points, cell with vacuum) on 16 vCPUs (AMD EPYC), summing to 15 min.", "r²SCAN+rVV10 single point with band energies, 5 runs (spin-polarised): from 9 s (22 atoms, 24 k-points, bands at 1 k-point) to 4.1 min (88 atoms, 15 k-points, bands at 18 k-points, cell with vacuum) on 16 vCPUs (AMD EPYC), summing to 14 min.", "HSE06 single point with band energies (22 atoms, 24 k-points, bands at 6 k-points, spin-polarised): 75 s on 16 vCPUs (AMD EPYC).", "HSE06 single point, 4 runs (spin-polarised, cell with vacuum): from 2.8 min (44 atoms, 9 k-points) to 6.8 min (66 atoms, 6 k-points) on 16 vCPUs (AMD EPYC), summing to 20 min.", "Together these used 26 vCPU-hours.", "These runs were for 5 cuts of its faces together."]}}